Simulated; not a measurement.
{"formula": "Sc3Ni", "space_group": "Immm", "property": "optical response and colour of a metal", "method": {"name": "r²SCAN", "program": "dft", "known_error": "In our tests on 21 metals, its reflectance near 633 nm missed the measured one by 4 percentage points in the median, but by 19 to 28 in copper, TiN and AuAl₂, and in an earlier test by 38 in VN."}, "notes": ["The spectrum is that of independent particles, without local fields or spin–orbit coupling. The free electrons' damping isn't calculated, but taken as 0.1 eV. The transitions between bands are smeared by 0.1 eV, and their lifetimes, which would smooth peaks and dips, are left out.", "A reflectance is a flat surface's at normal incidence, and the colour is that of its mirror reflection in daylight. They and ε are means over polarisations. The film is free-standing and has that mean ε, and the sunlight is AM1.5G. The sphere is far smaller than the wavelength, and a value for a range is a mean over photon energy. The dip is the lowest clear local minimum from 390 to 750 nm, and its place is only rough.", "The lowest plasmon is taken as the first energy at which ε₁ rises through zero with an ε₂ under 2, or under 5 if that zero is sharp. The strongest peak of energy loss can lie far higher. Over 8 eV ε₁ often grazes zero, so the plasmon can be many eV wide, and another zero could have counted. Its energy hasn't been tested against measurement."], "caution": "The crystal's structure or ground state is in some doubt; see the notes after the results.", "values": {"unscreened_plasma_energy_of_free_electrons_eV": 4.05, "least_unscreened_plasma_energy_over_polarisations_eV": 3.78, "polarisation_of_plasmon_and_onset": "along a", "lowest_plasmon_eV": 13.33, "interband_onset_eV": null, "reflectance_percent": {"450 nm": 45, "550 nm": 47, "633 nm": 48, "650 nm": 50}, "permittivity_at_633_nm": {"ε1": -1.1, "ε2": 13}, "dip_in_reflectance": {"wavelength_nm": 410, "reflectance_percent": 42}, "interband_ε2": {"0.5 eV": 37, "0.75 eV": 40, "1 eV": 23, "1.25 eV": 17, "1.5 eV": 14, "2 eV": 13, "3 eV": 11, "5 eV": 5.5}, "plasmonic_quality_−ε1/ε2_at_633_nm": 0.08, "colour_CIELAB": {"L*": 74, "a*": 0, "b*": 2, "C*": 2}, "sunlight_absorbed_by_an_opaque_piece_percent": 45, "daylight_through_a_10_nm_film_percent": 33, "width_of_hyperbolic_range_eV": 0.0, "absorption_of_a_small_sphere_in_water_um2_per_um3": {"400 to 700 nm": 19, "700 to 1350 nm": 7.9}, "mean_interband_ε2_from_800_to_2500_nm": 26}, "structure": {"cell": {"a": 3.329, "b": 4.839, "c": 9.943}, "sites": [["Sc", "2a", 0, 0, 0], ["Sc", "4j", 0.5, 0, 0.2999], ["Ni", "2c", 0.5, 0.5, 0]], "relaxed_in": "r²SCAN", "starting_structure": "a calculated one from the Alexandria database"}, "ground_state": {"method": "r²SCAN", "program": "dft", "energy_above_hull_meV_per_atom": 59, "magnetic_order": "none"}, "notes_on_the_results": {"notes": ["The free electrons' plasma energy is 4.05 eV (4.5 along a, 3.8 along b and 3.8 along c). The plasmon is given for light polarised along a, where the crystal conducts best. That polarisation's ε₁ first rises through zero at 1.88 eV, but with an ε₂ of 11 that is too damped to count as a plasmon. The lowest zero that is sharp, or has little loss, is the plasmon at 13.33 eV. By axis, the lowest plasmons are: none under 8 eV (a zero at 1.88 eV is too damped) along a, 7.79 eV (a zero at 1.97 eV is too damped) along b and none under 8 eV (a zero at 1.33 eV is too damped) along c.", "For light polarised along a, the ε₂ of the transitions between bands is already over 1 at 0.3 eV, the lowest energy that is looked at, so no onset is given. A clear window, in which it stays under 1 just above the plasmon, is looked for only where the plasmon lies under 5 eV.", "At 633 nm, by axis, ε is 0.91 + 10i along a, −0.13 + 13i along b and −4.0 + 17i along c. Depending on the polarisation, it reflects 41% along a, 46% along b and 56% along c, a contrast of 15 points.", "The absorption of a small sphere of it in water has no strong, clear peak between 0.5 and 5 eV, but rises to 95 μm² per μm³ by 5 eV. The sphere's plasmon needs ε₁ near −3.5 and a small ε₂.", "From 1.89 eV to 3.03 eV, ε₁ is negative for one polarisation and positive for another, and that is the widest of several such stretches. But to count as hyperbolic it has to be larger in size than ε₂ in both, and no such range is 0.05 eV wide. Within that stretch it comes nearest at 2.48 eV, where ε is 2.5 + 12i along a, 1.4 + 13i along b and −2.5 + 12i along c.", "The remaining notes are on the crystal's structure and ground state.", "The crystal lies 59 meV per atom above another structure of this formula, one built by analogy with a form of Y₃Ni, in space group Pnma."]}, "run_times": {"this_property": ["r²SCAN single point with independent-particle optics (4 atoms, 960 k-points, 480-point k-mesh for the optics, 71 bands, k·p interpolation between the k-points): 58 s on 4 vCPUs (Intel Xeon)."]}}